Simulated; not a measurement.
{"formula": "Mn4Ni2GeSi", "space_group": "P-4m2", "property": "magnetic ground state among collinear orders", "method": {"name": "r²SCAN", "program": "dft", "known_error": "On metals of V to Ni other than oxides and halides in our tests, it told rightly whether a magnet has a net moment or is an antiferromagnet in 82 of 96, made strong magnets' net moments 14% too large on average, and gave moments to 13 of 22 that have no magnetic order. Its competing phases and elements may have used any of our builds. Put on one zero, their energies agreed within 0.13 meV per atom in nine of ten, but about one magnetic run in fifty ended in another state."}, "notes": ["The moments are spins alone, and a site's is that within a sphere whose radius is about 0.4 of its atom's shortest bond.", "A label such as Mn1 counts that element's sites, in the structure's order.", "Moments that are too large can reverse the polarisation's sign, as they do in iron.", "In our tests r²SCAN made most magnetic metals' net moments too large, a few by over half. A weak moment can be several times too large, and even a large one may not be real.", "r²SCAN's large moments on Mn made several metals' volumes over 5% too large in our tests."], "caution": "Some of these results are doubtful; see the notes after them.", "values": {"magnetic_order": "ferrimagnetic", "kind_of_order_is_decided_in_this_method": true, "net_moment_μB_per_formula_unit": 0.64, "magnetisation_T": 0.074, "site_moments_μB": {"Mn1": 3.56, "Mn2": 3.43, "Mn3": -3.27, "Ni": 0.06}, "spin_polarisation_at_fermi_level_percent": -19, "list_of_orders": [{"order": "the ground state's order (spins opposed in all of the Mn2–Mn3 pairs at 2.53 Å, all of the Mn1–Mn3 pairs at 2.59 Å and none of the Mn1–Mn1 pairs at 3.84 Å)", "energy_meV_per_magnetic_atom": -297}, {"order": "spins opposed in half of the Mn2–Mn3 pairs at 2.53 Å, half of the Mn1–Mn3 pairs at 2.59 Å and none of the Mn1–Mn1 pairs at 3.84 Å", "energy_meV_per_magnetic_atom": -191}, {"order": "spins opposed in half of the Mn2–Mn3 pairs at 2.53 Å, half of the Mn1–Mn3 pairs at 2.59 Å and all of the Mn1–Mn1 pairs at 3.84 Å", "energy_meV_per_magnetic_atom": -146}, {"order": "parallel spins", "energy_meV_per_magnetic_atom": 0}]}, "structure": {"cell": {"a": 3.844, "c": 6.762}, "sites": [["Mn", "1a", 0, 0, 0], ["Mn", "1c", 0.5, 0.5, 0.5], ["Mn", "2g", 0, 0.5, 0.2556], ["Ni", "2g", 0, 0.5, 0.7382], ["Ge", "1b", 0.5, 0.5, 0], ["Si", "1d", 0, 0, 0.5]], "relaxed_in": "r²SCAN", "starting_structure": "a calculated one from the Open Quantum Materials Database"}, "ground_state": {"method": "r²SCAN", "program": "dft", "energy_above_hull_meV_per_atom": 104}, "notes_on_the_results": {"notes": ["By their coarse meshes of k-points, the list's energies can be several meV off.", "The polarisation is averaged over about 0.1 eV, and is negative since it favours the minority spin.", "The crystal's relaxation moved far from the starting structure.", "Spins are opposed in all of the Mn2–Mn3 pairs at 2.53 Å and in all of the Mn1–Mn3 pairs at 2.59 Å.", "This is the lowest state found from 29 collinear starts. The list's distances and energies, per Mn, are from rougher runs with fewer k-points, on one structure close to the final one. With the two compared states relaxed and with the full k-points, this state lies 157 meV per Mn below parallel spins. The list leaves out further states, from −130 up."]}}